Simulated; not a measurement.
{"series": "decomposition of an adsorbed fragment, as the reaction changes (crystal: GaAs; face: (110); cover of the other sites: none; site: two bonded surface atoms; group's atom: the anion; other atom's group: CH₃)", "what_changes": "the reaction", "about": "These values are gathered from the members' own records, and the series may have further members that aren't given here. A pair of members is compared in the methods that have both. The methods disagree on it if two put it in opposite orders, each by more than any stated margin, and it's otherwise too close to tell if one is within that margin. Signs are counted likewise. A percentage is null where the mean size is within the margin. Agreement between methods doesn't show that they're right.", "quantities": [{"quantity": "the barrier from the lowest earlier minimum on the surface to the saddle, in eV", "methods_and_checks": ["Plane-wave PAW DFT on slabs in the DFT code, with no zero-point terms. A learned potential proposed the structures, r²SCAN+rVV10 converged them, and any other method is a single point on those. This sort of step missed our check against measurements. Against a barrier that we estimated from the measured lifetime of SiH₃ on Si(001) and an assumed prefactor, with zero-point terms added and the lowest of our mechanisms, r²SCAN+rVV10 was 0.34 eV too low (36% of its size). On the same structures the error was 0.34 eV (37%) in HSE06-D3(BJ), 0.53 eV (56%) in rev-vdW-DF2, 0.40 eV (43%) in RPBE. RPBE has no dispersion term, so can put a state that dispersion binds, as it does a large adsorbed molecule, far too high. The methods' agreement is therefore also counted without it."], "members": [{"member": "Al(CH₃)₂* → AlCH₃* + CH₃*, at two bonded surface atoms (Ga–CH₃ and As–Al(CH₃)₂)", "note": "Its own record lists a doubt.", "r²SCAN+rVV10": 0.5, "HSE06-D3(BJ)": 0.5, "rev-vdW-DF2": 0.54, "RPBE": 0.56, "ωB97M-V": 0.53}, {"member": "Ga(CH₃)₂* → GaCH₃* + CH₃*, at two bonded surface atoms (Ga–CH₃ and As–Ga(CH₃)₂)", "note": "Its own record lists a doubt.", "r²SCAN+rVV10": 0.66, "HSE06-D3(BJ)": 0.71, "rev-vdW-DF2": 0.72, "RPBE": 0.61, "ωB97M-V": 0.85}, {"member": "In(CH₃)₂* → InCH₃* + CH₃*, at two bonded surface atoms (Ga–CH₃ and As–In(CH₃)₂)", "note": "Only a part of the step has a saddle."}], "agreement": {"margin": 0.03, "all methods but RPBE": {"on_each_member's_sign": {"agree": 2, "disagree": 0}, "on_each_pair's_order": {"agree": 1, "disagree": 0}}, "all methods": {"on_each_member's_sign": {"agree": 2, "disagree": 0}, "on_each_pair's_order": {"agree": 1, "disagree": 0}}, "HSE06-D3(BJ) against r²SCAN+rVV10": {"on_each_member's_sign": {"agree": 2, "disagree": 0}, "on_each_pair's_order": {"agree": 1, "disagree": 0}, "mean_difference": 0.025, "mean_absolute_difference_as_percent_of_the_mean_size": 4.3, "mean_absolute_difference_in_changes_between_members_as_percent_of_their_mean_size": 31.2}, "rev-vdW-DF2 against r²SCAN+rVV10": {"on_each_member's_sign": {"agree": 2, "disagree": 0}, "on_each_pair's_order": {"agree": 1, "disagree": 0}, "mean_difference": 0.05, "mean_absolute_difference_as_percent_of_the_mean_size": 8.6, "mean_absolute_difference_in_changes_between_members_as_percent_of_their_mean_size": 12.5}, "ωB97M-V against r²SCAN+rVV10": {"on_each_member's_sign": {"agree": 2, "disagree": 0}, "on_each_pair's_order": {"agree": 1, "disagree": 0}, "mean_difference": 0.11, "mean_absolute_difference_as_percent_of_the_mean_size": 19.0, "mean_absolute_difference_in_changes_between_members_as_percent_of_their_mean_size": 100.0}, "RPBE against r²SCAN+rVV10": {"on_each_member's_sign": {"agree": 2, "disagree": 0}, "on_each_pair's_order": {"agree": 1, "disagree": 0}, "mean_difference": 0.005, "mean_absolute_difference_as_percent_of_the_mean_size": 9.5, "mean_absolute_difference_in_changes_between_members_as_percent_of_their_mean_size": 68.8}}}, {"quantity": "the largest rise on the whole way from the reactants to the products, any desorption included, in eV", "methods_and_checks": ["Plane-wave PAW DFT on slabs in the DFT code, with no zero-point terms. A learned potential proposed the structures, r²SCAN+rVV10 converged them, and any other method is a single point on those. This sort of step missed our check against measurements. Against a barrier that we estimated from the measured lifetime of SiH₃ on Si(001) and an assumed prefactor, with zero-point terms added and the lowest of our mechanisms, r²SCAN+rVV10 was 0.34 eV too low (36% of its size). On the same structures the error was 0.34 eV (37%) in HSE06-D3(BJ), 0.53 eV (56%) in rev-vdW-DF2, 0.40 eV (43%) in RPBE. RPBE has no dispersion term, so can put a state that dispersion binds, as it does a large adsorbed molecule, far too high. The methods' agreement is therefore also counted without it."], "members": [{"member": "Al(CH₃)₂* → AlCH₃* + CH₃*, at two bonded surface atoms (Ga–CH₃ and As–Al(CH₃)₂)", "note": "Its own record lists a doubt.", "r²SCAN+rVV10": 0.5, "HSE06-D3(BJ)": 0.5, "rev-vdW-DF2": 0.54, "RPBE": 0.56, "ωB97M-V": 0.53}, {"member": "Ga(CH₃)₂* → GaCH₃* + CH₃*, at two bonded surface atoms (Ga–CH₃ and As–Ga(CH₃)₂)", "note": "Its own record lists a doubt.", "r²SCAN+rVV10": 0.66, "HSE06-D3(BJ)": 0.71, "rev-vdW-DF2": 0.72, "RPBE": 0.61, "ωB97M-V": 0.85}, {"member": "In(CH₃)₂* → InCH₃* + CH₃*, at two bonded surface atoms (Ga–CH₃ and As–In(CH₃)₂)", "note": "Only a part of the step has a saddle."}], "agreement": {"margin": 0.03, "all methods but RPBE": {"on_each_member's_sign": {"agree": 2, "disagree": 0}, "on_each_pair's_order": {"agree": 1, "disagree": 0}}, "all methods": {"on_each_member's_sign": {"agree": 2, "disagree": 0}, "on_each_pair's_order": {"agree": 1, "disagree": 0}}, "HSE06-D3(BJ) against r²SCAN+rVV10": {"on_each_member's_sign": {"agree": 2, "disagree": 0}, "on_each_pair's_order": {"agree": 1, "disagree": 0}, "mean_difference": 0.025, "mean_absolute_difference_as_percent_of_the_mean_size": 4.3, "mean_absolute_difference_in_changes_between_members_as_percent_of_their_mean_size": 31.2}, "rev-vdW-DF2 against r²SCAN+rVV10": {"on_each_member's_sign": {"agree": 2, "disagree": 0}, "on_each_pair's_order": {"agree": 1, "disagree": 0}, "mean_difference": 0.05, "mean_absolute_difference_as_percent_of_the_mean_size": 8.6, "mean_absolute_difference_in_changes_between_members_as_percent_of_their_mean_size": 12.5}, "ωB97M-V against r²SCAN+rVV10": {"on_each_member's_sign": {"agree": 2, "disagree": 0}, "on_each_pair's_order": {"agree": 1, "disagree": 0}, "mean_difference": 0.11, "mean_absolute_difference_as_percent_of_the_mean_size": 19.0, "mean_absolute_difference_in_changes_between_members_as_percent_of_their_mean_size": 100.0}, "RPBE against r²SCAN+rVV10": {"on_each_member's_sign": {"agree": 2, "disagree": 0}, "on_each_pair's_order": {"agree": 1, "disagree": 0}, "mean_difference": 0.005, "mean_absolute_difference_as_percent_of_the_mean_size": 9.5, "mean_absolute_difference_in_changes_between_members_as_percent_of_their_mean_size": 68.8}}}, {"quantity": "the reaction energy, in eV"}]}